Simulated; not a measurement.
{"material": "amorphous Y₀.₇Sc₀.₃O₁.₀₉N₀.₂₇ on Ge", "family": "amorphous insulators on silicon, germanium and other cubic channels", "design": {"channel": "Ge", "host": "Y", "guest": "Sc", "share": 0.3, "nitrogen": 0.2}, "what": "one periodic stack of amorphous Y₀.₇Sc₀.₃O₁.₀₉N₀.₂₇ and Ge(001), with two interfaces", "formula": "Sc16Y37Ge88N17O70", "method": "A stack is periodic, with two abrupt interfaces on Ge(001), and has no native oxide, interlayer, hydrogen or fixed charge. The insulator has just enough extra anions to take the electrons of the faces' cut bonds. The insulator was melted and quenched between the faces by the learned potential PET-MAD, with every mass set to 25 u, under restraints that keep the channel whole, its back bonds free of anions, the anions apart and the film unpolarised. Then r²SCAN relaxed it for up to about eight steps at one k-point, with the channel's inner planes held, and lined up the two sides by the potentials at their atoms. The insulator's edges are medians over 6 cells of the glass alone, which PET-MAD quenched and r²SCAN relaxed. They are from PBE0 with 1/ε∞ of exact exchange, in one snapshot of PET-MAD's zero-point and 300 K vibrations. The channel's edges are HSE06's at r²SCAN's lattice, with the valence edge raised as spin–orbit coupling raises r²SCAN's. The code is our DFT code, but for the channel's lattice and spin–orbit shift and the glass's ε∞, which are VASP's.", "check_against_measurements": {"summary": "This method failed its check, against internal photoemission from one group on 12 channels and photoemission from seven groups on silicon. Between channels, a change in the insulator's conduction edge over the channel's valence edge was 0.68 eV off (root mean square), where 0.5 was allowed and predicting no change gives 0.70. A change of insulator was 0.69 eV off for electrons, against 0.64, and 0.87 for holes, against 0.92. Without silica, both were about twice as far off as predicting no change. Against internal photoemission, the conduction edges of insulators other than silica lay 0.5 eV too low on silicon, on average, and 0.5 eV too high on germanium. Barriers for holes were 0.7 eV too high on average, and Al₂O₃'s and HfO₂'s on silicon 0.9 to 2.3 eV too high. Nine of the alloy channels weren't compared, SiGe among them. The channel's gap, which the barrier for electrons subtracts, is unchecked, as are the density, the permittivity and the bonds.", "properties": {}}, "caveats": ["The potential feels no long-range field, and it sets where the ions near the interface end up, and so the interface's dipole. Melting eight pairs again in r²SCAN moved their mean barriers by up to 0.7 eV, and the standard errors leave that out.", "A stack has a gap if r²SCAN gives it over 0.3 eV at its one k-point. The others are averaged in, and the mean is unsound if they are the majority.", "By our own rule, a cell is partly crystallised if its cations' strongest Bragg peak is over half a perfect crystal's. Glassy ones have 0.15 to 0.4 of it, and some lie between.", "The hybrid's gaps of these glasses can miss those of real films by about 2 eV either way. Silica's is 9.9 eV against a measured 8.9 (Afanas'ev and Stesmans, 2000)."], "this_stack": {"electron_barrier_ev": 2.353, "hole_barrier_ev": 1.215, "r2scan_gap_at_one_k_point_ev": 0.119}, "mean_of_all_stacks": {"electron_barrier_ev": 1.986, "hole_barrier_ev": 1.583, "percent_with_a_gap": 50.0}, "partly_crystallised": false, "strongest_bragg_peak_of_the_cations": 0.21, "mean_atom_of_the_channel_faces": {"bonds_to_insulator_anions": 1.812, "bonds_to_insulator_cations": 0.0, "bonds_along_the_face": 0.125, "share_with_under_four_bonds": 0.062}, "largest_force_left_ev_angstrom": 0.098, "quench_ps": 14.4, "structure_from_learned_potential": {"lattice_angstrom": [[11.361, 0.0, 0.0], [0.0, 11.361, 0.0], [0.0, 0.0, 33.111]], "sites_fractional": [["Ge", 0.9935, 0.9941, 0.4432], ["Ge", 0.278, 0.2578, 0.4306], ["Ge", 0.0165, 0.5298, 0.4323], ["Ge", 0.2465, 0.7312, 0.4292], ["Ge", 0.5245, 0.0331, 0.4228], ["Ge", 0.7306, 0.2566, 0.4239], ["Ge", 0.4659, 0.4825, 0.4451], ["Ge", 0.7774, 0.7665, 0.4276], ["Ge", 0.1255, 0.3716, 0.3914], ["Ge", 0.3799, 0.1333, 0.3812], ["Ge", 0.126, 0.8861, 0.3916], ["Ge", 0.3819, 0.6126, 0.3886], ["Ge", 0.6079, 0.3964, 0.3882], ["Ge", 0.8801, 0.1221, 0.3905], ["Ge", 0.6329, 0.8777, 0.3855], ["Ge", 0.8825, 0.6281, 0.3838], ["Ge", 0.9987, 0.2508, 0.346], ["Ge", 0.2499, 0.9996, 0.3443], ["Ge", 0.0087, 0.7576, 0.344], ["Ge", 0.249, 0.4967, 0.3452], ["Ge", 0.5062, 0.2603, 0.3419], ["Ge", 0.755, 0.0054, 0.3435], ["Ge", 0.4999, 0.7487, 0.3452], ["Ge", 0.7487, 0.5019, 0.3444], ["Ge", 0.125, 0.125, 0.3002], ["Ge", 0.375, 0.375, 0.3002], ["Ge", 0.125, 0.625, 0.3002], ["Ge", 0.375, 0.875, 0.3002], ["Ge", 0.625, 0.125, 0.3002], ["Ge", 0.875, 0.375, 0.3002], ["Ge", 0.625, 0.625, 0.3002], ["Ge", 0.875, 0.875, 0.3002], ["Ge", 0.0, 0.0, 0.2573], ["Ge", 0.25, 0.25, 0.2573], ["Ge", 0.0, 0.5, 0.2573], ["Ge", 0.25, 0.75, 0.2573], ["Ge", 0.5, 0.0, 0.2573], ["Ge", 0.75, 0.25, 0.2573], ["Ge", 0.5, 0.5, 0.2573], ["Ge", 0.75, 0.75, 0.2573], ["Ge", 0.125, 0.375, 0.2144], ["Ge", 0.375, 0.125, 0.2144], ["Ge", 0.125, 0.875, 0.2144], ["Ge", 0.375, 0.625, 0.2144], ["Ge", 0.625, 0.375, 0.2144], ["Ge", 0.875, 0.125, 0.2144], ["Ge", 0.625, 0.875, 0.2144], ["Ge", 0.875, 0.625, 0.2144], ["Ge", 0.0, 0.25, 0.1716], ["Ge", 0.25, 0.0, 0.1716], ["Ge", 0.0, 0.75, 0.1716], ["Ge", 0.25, 0.5, 0.1716], ["Ge", 0.5, 0.25, 0.1716], ["Ge", 0.75, 0.0, 0.1716], ["Ge", 0.5, 0.75, 0.1716], ["Ge", 0.75, 0.5, 0.1716], ["Ge", 0.125, 0.125, 0.1287], ["Ge", 0.375, 0.375, 0.1287], ["Ge", 0.125, 0.625, 0.1287], ["Ge", 0.375, 0.875, 0.1287], ["Ge", 0.625, 0.125, 0.1287], ["Ge", 0.875, 0.375, 0.1287], ["Ge", 0.625, 0.625, 0.1287], ["Ge", 0.875, 0.875, 0.1287], ["Ge", 0.0007, 0.0007, 0.0835], ["Ge", 0.2514, 0.2514, 0.0821], ["Ge", 0.0042, 0.496, 0.0855], ["Ge", 0.2541, 0.7481, 0.0857], ["Ge", 0.5041, 0.9974, 0.0831], ["Ge", 0.7537, 0.2477, 0.0874], ["Ge", 0.4966, 0.5027, 0.0831], ["Ge", 0.7511, 0.7517, 0.0832], ["Ge", 0.1237, 0.3772, 0.0376], ["Ge", 0.3838, 0.1283, 0.0396], ["Ge", 0.1351, 0.8751, 0.0422], ["Ge", 0.3631, 0.622, 0.0377], ["Ge", 0.6376, 0.378, 0.0457], ["Ge", 0.8754, 0.1314, 0.0417], ["Ge", 0.6278, 0.871, 0.0366], ["Ge", 0.8861, 0.627, 0.0432], ["Ge", 0.9793, 0.2673, 0.9932], ["Ge", 0.2836, 0.9752, 0.9966], ["Ge", 0.0498, 0.7129, 0.0032], ["Ge", 0.1972, 0.5381, 0.9906], ["Ge", 0.5383, 0.2434, 0.9995], ["Ge", 0.7351, 0.0294, 0.9956], ["Ge", 0.4759, 0.7611, 0.9941], ["Ge", 0.7834, 0.4798, 0.0019], ["Y", 0.143, 0.6918, 0.7684], ["N", 0.0125, 0.1966, 0.9458], ["O", 0.4617, 0.7833, 0.5448], ["N", 0.2271, 0.3275, 0.8593], ["O", 0.8544, 0.0944, 0.5527], ["O", 0.4672, 0.8311, 0.6288], ["O", 0.9643, 0.7006, 0.8051], ["Sc", 0.5452, 0.9752, 0.6667], ["O", 0.2677, 0.6923, 0.8794], ["O", 0.0383, 0.0596, 0.7947], ["Y", 0.5671, 0.0282, 0.8338], ["O", 0.5739, 0.9229, 0.8992], ["Sc", 0.7986, 0.8405, 0.5127], ["O", 0.9964, 0.5575, 0.886], ["O", 0.1462, 0.1288, 0.713], ["N", 0.9828, 0.6165, 0.5629], ["Sc", 0.853, 0.5368, 0.6019], ["O", 0.7606, 0.3157, 0.4727], ["N", 0.4018, 0.8892, 0.9729], ["O", 0.5825, 0.6379, 0.7637], ["O", 0.7555, 0.2655, 0.6928], ["Y", 0.0777, 0.9715, 0.6728], ["Y", 0.5291, 0.8108, 0.4865], ["Y", 0.1356, 0.481, 0.6808], ["N", 0.7682, 0.5336, 0.8317], ["Y", 0.0867, 0.3546, 0.9065], ["Y", 0.8048, 0.5539, 0.9006], ["O", 0.2211, 0.7491, 0.5593], ["Y", 0.1836, 0.3582, 0.7922], ["Y", 0.0984, 0.7024, 0.6133], ["Sc", 0.3799, 0.2376, 0.831], ["N", 0.7424, 0.591, 0.6564], ["O", 0.6697, 0.9521, 0.4997], ["O", 0.2486, 0.1851, 0.4775], ["O", 0.041, 0.6135, 0.7196], ["O", 0.3607, 0.2938, 0.5506], ["O", 0.6784, 0.3897, 0.9038], ["Y", 0.9588, 0.5044, 0.8216], ["Y", 0.9737, 0.1719, 0.7451], ["Y", 0.7606, 0.7174, 0.8002], ["Y", 0.6365, 0.412, 0.6691], ["Sc", 0.3397, 0.8732, 0.5875], ["Y", 0.7367, 0.5233, 0.4969], ["Sc", 0.3805, 0.493, 0.6353], ["O", 0.6885, 0.5413, 0.5599], ["O", 0.7016, 0.9972, 0.6338], ["O", 0.252, 0.4172, 0.7322], ["N", 0.2748, 0.342, 0.6494], ["Sc", 0.3424, 0.6305, 0.534], ["Y", 0.0453, 0.9935, 0.935], ["Y", 0.0726, 0.7199, 0.5168], ["Y", 0.7939, 0.2389, 0.9231], ["O", 0.4265, 0.1074, 0.6678], ["Sc", 0.5488, 0.7324, 0.8932], ["N", 0.4228, 0.422, 0.8124], ["N", 0.7955, 0.7712, 0.7302], ["O", 0.7332, 0.8054, 0.568], ["O", 0.4678, 0.7767, 0.8426], ["O", 0.9505, 0.0932, 0.6297], ["Y", 0.8584, 0.9321, 0.5959], ["Y", 0.4667, 0.8044, 0.7765], ["Sc", 0.7699, 0.9459, 0.7487], ["O", 0.1129, 0.6523, 0.4474], ["O", 0.1173, 0.8637, 0.8874], ["O", 0.1845, 0.8517, 0.8056], ["O", 0.164, 0.5423, 0.81], ["N", 0.7182, 0.7106, 0.4744], ["Y", 0.4082, 0.1228, 0.516], ["O", 0.6268, 0.1415, 0.4426], ["Y", 0.7212, 0.139, 0.5095], ["O", 0.5612, 0.211, 0.8099], ["O", 0.8173, 0.8923, 0.8273], ["O", 0.358, 0.0412, 0.5716], ["Y", 0.3224, 0.2455, 0.7075], ["O", 0.7269, 0.1128, 0.8722], ["Sc", 0.9588, 0.2157, 0.5781], ["O", 0.2441, 0.6136, 0.6518], ["O", 0.8302, 0.9884, 0.9543], ["Y", 0.2199, 0.0127, 0.7678], ["Y", 0.3801, 0.2123, 0.613], ["Sc", 0.9029, 0.6801, 0.6862], ["O", 0.5097, 0.5433, 0.8849], ["N", 0.8711, 0.3765, 0.9724], ["O", 0.9059, 0.0224, 0.7083], ["O", 0.3309, 0.6802, 0.7453], ["O", 0.1953, 0.5178, 0.5219], ["O", 0.2382, 0.038, 0.9496], ["Y", 0.2987, 0.8706, 0.8584], ["Y", 0.4302, 0.5052, 0.7502], ["O", 0.3879, 0.9702, 0.7997], ["Y", 0.6075, 0.4218, 0.8403], ["O", 0.9927, 0.5596, 0.6439], ["O", 0.1868, 0.8753, 0.7188], ["O", 0.7065, 0.5541, 0.9625], ["O", 0.5142, 0.3368, 0.7203], ["Sc", 0.0118, 0.453, 0.5378], ["N", 0.8842, 0.3754, 0.5757], ["N", 0.6316, 0.1366, 0.9696], ["O", 0.9489, 0.0216, 0.8796], ["O", 0.9596, 0.8616, 0.5373], ["O", 0.0271, 0.7753, 0.9541], ["O", 0.5209, 0.3531, 0.6204], ["O", 0.4488, 0.985, 0.4666], ["O", 0.3263, 0.744, 0.475], ["O", 0.5064, 0.6733, 0.951], ["O", 0.9939, 0.3299, 0.7842], ["Sc", 0.7973, 0.1047, 0.6687], ["O", 0.7246, 0.7294, 0.8894], ["O", 0.9651, 0.8183, 0.6453], ["O", 0.9139, 0.3144, 0.873], ["O", 0.091, 0.2897, 0.5417], ["O", 0.4956, 0.8451, 0.7075], ["O", 0.2148, 0.8705, 0.6333], ["O", 0.4905, 0.5548, 0.6805], ["O", 0.8873, 0.8677, 0.4502], ["Sc", 0.5545, 0.4831, 0.9398], ["Y", 0.4644, 0.0478, 0.9324], ["Y", 0.6298, 0.696, 0.7028], ["O", 0.4788, 0.3369, 0.9616], ["Y", 0.5335, 0.4072, 0.555], ["Sc", 0.2387, 0.3459, 0.5142], ["Y", 0.3239, 0.7747, 0.6833], ["O", 0.945, 0.512, 0.4799], ["N", 0.353, 0.3767, 0.4562], ["Sc", 0.1175, 0.6785, 0.9092], ["Y", 0.771, 0.9254, 0.8932], ["O", 0.6595, 0.0432, 0.711], ["N", 0.4312, 0.5601, 0.5804], ["Y", 0.6375, 0.2047, 0.7463], ["Y", 0.0085, 0.8857, 0.8323], ["O", 0.8, 0.1331, 0.7758], ["O", 0.5691, 0.2112, 0.5341], ["O", 0.4136, 0.0931, 0.8717], ["N", 0.1921, 0.5167, 0.9372], ["Y", 0.5854, 0.6983, 0.5903], ["N", 0.528, 0.5318, 0.4918], ["Y", 0.3165, 0.513, 0.8616], ["O", 0.2953, 0.1988, 0.7779], ["O", 0.6293, 0.9052, 0.7843], ["Y", 0.8898, 0.1554, 0.8358]]}, "structure_after_r2scan": {"lattice_angstrom": [[11.361, 0.0, 0.0], [0.0, 11.361, 0.0], [0.0, 0.0, 33.111]], "sites_fractional": [["Ge", 0.9904, 0.9887, 0.4466], ["Ge", 0.2759, 0.2572, 0.4303], ["Ge", 0.0124, 0.5271, 0.4322], ["Ge", 0.2426, 0.7255, 0.43], ["Ge", 0.5207, 0.0284, 0.4242], ["Ge", 0.7255, 0.2526, 0.4261], ["Ge", 0.4655, 0.4766, 0.4462], ["Ge", 0.7735, 0.7634, 0.4294], ["Ge", 0.1228, 0.3697, 0.3917], ["Ge", 0.378, 0.1299, 0.3821], ["Ge", 0.1219, 0.8851, 0.3909], ["Ge", 0.3807, 0.6106, 0.3871], ["Ge", 0.6083, 0.3929, 0.3869], ["Ge", 0.8806, 0.1186, 0.3905], ["Ge", 0.6321, 0.8758, 0.3868], ["Ge", 0.8794, 0.6281, 0.3846], ["Ge", 0.9967, 0.2495, 0.3459], ["Ge", 0.2487, 0.9977, 0.3442], ["Ge", 0.0072, 0.7558, 0.3444], ["Ge", 0.2465, 0.4943, 0.3452], ["Ge", 0.5029, 0.2568, 0.3423], ["Ge", 0.7533, 0.0047, 0.3442], ["Ge", 0.5002, 0.7484, 0.3452], ["Ge", 0.7487, 0.502, 0.344], ["Ge", 0.125, 0.125, 0.3002], ["Ge", 0.375, 0.375, 0.3002], ["Ge", 0.125, 0.625, 0.3002], ["Ge", 0.375, 0.875, 0.3002], ["Ge", 0.625, 0.125, 0.3002], ["Ge", 0.875, 0.375, 0.3002], ["Ge", 0.625, 0.625, 0.3002], ["Ge", 0.875, 0.875, 0.3002], ["Ge", 0.0, 0.0, 0.2573], ["Ge", 0.25, 0.25, 0.2573], ["Ge", 0.0, 0.5, 0.2573], ["Ge", 0.25, 0.75, 0.2573], ["Ge", 0.5, 0.0, 0.2573], ["Ge", 0.75, 0.25, 0.2573], ["Ge", 0.5, 0.5, 0.2573], ["Ge", 0.75, 0.75, 0.2573], ["Ge", 0.125, 0.375, 0.2144], ["Ge", 0.375, 0.125, 0.2144], ["Ge", 0.125, 0.875, 0.2144], ["Ge", 0.375, 0.625, 0.2144], ["Ge", 0.625, 0.375, 0.2144], ["Ge", 0.875, 0.125, 0.2144], ["Ge", 0.625, 0.875, 0.2144], ["Ge", 0.875, 0.625, 0.2144], ["Ge", 0.0, 0.25, 0.1716], ["Ge", 0.25, 0.0, 0.1716], ["Ge", 0.0, 0.75, 0.1716], ["Ge", 0.25, 0.5, 0.1716], ["Ge", 0.5, 0.25, 0.1716], ["Ge", 0.75, 0.0, 0.1716], ["Ge", 0.5, 0.75, 0.1716], ["Ge", 0.75, 0.5, 0.1716], ["Ge", 0.125, 0.125, 0.1287], ["Ge", 0.375, 0.375, 0.1287], ["Ge", 0.125, 0.625, 0.1287], ["Ge", 0.375, 0.875, 0.1287], ["Ge", 0.625, 0.125, 0.1287], ["Ge", 0.875, 0.375, 0.1287], ["Ge", 0.625, 0.625, 0.1287], ["Ge", 0.875, 0.875, 0.1287], ["Ge", 0.999, 0.0007, 0.0844], ["Ge", 0.2503, 0.2492, 0.0834], ["Ge", 0.0012, 0.4952, 0.0863], ["Ge", 0.2545, 0.749, 0.0864], ["Ge", 0.5025, 0.9962, 0.0832], ["Ge", 0.7527, 0.2471, 0.0875], ["Ge", 0.4955, 0.5017, 0.084], ["Ge", 0.7504, 0.7502, 0.0839], ["Ge", 0.1137, 0.3656, 0.0405], ["Ge", 0.3777, 0.1245, 0.0398], ["Ge", 0.1339, 0.8764, 0.0435], ["Ge", 0.3622, 0.6212, 0.0387], ["Ge", 0.6317, 0.3747, 0.0461], ["Ge", 0.8702, 0.125, 0.042], ["Ge", 0.6242, 0.8666, 0.0371], ["Ge", 0.8767, 0.6184, 0.0431], ["Ge", 0.973, 0.2581, 0.9935], ["Ge", 0.2793, 0.9698, 0.9962], ["Ge", 0.0398, 0.7145, 0.0071], ["Ge", 0.1862, 0.5298, 0.9979], ["Ge", 0.531, 0.2381, 0.0005], ["Ge", 0.7268, 0.0248, 0.9957], ["Ge", 0.4724, 0.7555, 0.9942], ["Ge", 0.7762, 0.4711, 0.0012], ["Y", 0.1285, 0.6914, 0.7647], ["N", 0.0123, 0.1882, 0.9468], ["O", 0.4482, 0.778, 0.5456], ["N", 0.218, 0.3375, 0.86], ["O", 0.8422, 0.0826, 0.5533], ["O", 0.454, 0.8244, 0.6295], ["O", 0.9498, 0.6956, 0.8036], ["Sc", 0.5316, 0.9715, 0.6672], ["O", 0.2605, 0.684, 0.8905], ["O", 0.0253, 0.0518, 0.7955], ["Y", 0.5527, 0.0342, 0.833], ["O", 0.5452, 0.9133, 0.8937], ["Sc", 0.7897, 0.8418, 0.5143], ["O", 0.9826, 0.551, 0.886], ["O", 0.1336, 0.1211, 0.7146], ["N", 0.9649, 0.6058, 0.5621], ["Sc", 0.84, 0.5277, 0.6016], ["O", 0.7534, 0.3117, 0.4746], ["N", 0.4, 0.8851, 0.9747], ["O", 0.5686, 0.6356, 0.7623], ["O", 0.7451, 0.2621, 0.6931], ["Y", 0.0631, 0.9648, 0.6737], ["Y", 0.5227, 0.8078, 0.4881], ["Y", 0.1192, 0.4729, 0.6796], ["N", 0.7562, 0.5247, 0.8305], ["Y", 0.0739, 0.3534, 0.907], ["Y", 0.7894, 0.5485, 0.898], ["O", 0.2056, 0.7425, 0.5588], ["Y", 0.1737, 0.3595, 0.791], ["Y", 0.0834, 0.6982, 0.6129], ["Sc", 0.3674, 0.2432, 0.8312], ["N", 0.7294, 0.5855, 0.6568], ["O", 0.6603, 0.9516, 0.4994], ["O", 0.2425, 0.1825, 0.4765], ["O", 0.0221, 0.6001, 0.7202], ["O", 0.3491, 0.2877, 0.5501], ["O", 0.6676, 0.3809, 0.9035], ["Y", 0.9488, 0.5047, 0.8194], ["Y", 0.9619, 0.167, 0.7454], ["Y", 0.745, 0.7105, 0.7984], ["Y", 0.623, 0.4083, 0.6685], ["Sc", 0.3269, 0.867, 0.5876], ["Y", 0.7333, 0.5228, 0.4996], ["Sc", 0.3661, 0.4872, 0.6348], ["O", 0.6773, 0.5344, 0.562], ["O", 0.689, 0.9901, 0.6352], ["O", 0.239, 0.4122, 0.7311], ["N", 0.261, 0.3351, 0.649], ["Sc", 0.3267, 0.6266, 0.534], ["Y", 0.0339, 0.9858, 0.9344], ["Y", 0.0554, 0.7097, 0.5167], ["Y", 0.7818, 0.2312, 0.9227], ["O", 0.4137, 0.1039, 0.6679], ["Sc", 0.5281, 0.72, 0.8914], ["N", 0.4103, 0.4196, 0.8102], ["N", 0.7799, 0.769, 0.7299], ["O", 0.7175, 0.8019, 0.5677], ["O", 0.4326, 0.7371, 0.8402], ["O", 0.9372, 0.0866, 0.6305], ["Y", 0.8453, 0.9244, 0.5976], ["Y", 0.4513, 0.7988, 0.7766], ["Sc", 0.7535, 0.9424, 0.7491], ["O", 0.1098, 0.6484, 0.4474], ["O", 0.0993, 0.8491, 0.8873], ["O", 0.1706, 0.8423, 0.8064], ["O", 0.1549, 0.5457, 0.8088], ["N", 0.7139, 0.7094, 0.4763], ["Y", 0.3963, 0.1162, 0.5165], ["O", 0.6202, 0.1402, 0.4436], ["Y", 0.7103, 0.136, 0.5113], ["O", 0.5546, 0.2169, 0.8094], ["O", 0.8025, 0.8844, 0.8272], ["O", 0.3452, 0.0354, 0.5721], ["Y", 0.3087, 0.2393, 0.7074], ["O", 0.7132, 0.1049, 0.8728], ["Sc", 0.9494, 0.2046, 0.5778], ["O", 0.2286, 0.6068, 0.6517], ["O", 0.8167, 0.9817, 0.9536], ["Y", 0.2065, 0.0075, 0.7697], ["Y", 0.3683, 0.2074, 0.6127], ["Sc", 0.887, 0.6716, 0.6856], ["O", 0.4997, 0.5337, 0.8849], ["N", 0.8603, 0.3618, 0.974], ["O", 0.8924, 0.0185, 0.7091], ["O", 0.3171, 0.6754, 0.744], ["O", 0.1818, 0.5103, 0.5217], ["O", 0.2337, 0.023, 0.9477], ["Y", 0.2827, 0.853, 0.8594], ["Y", 0.4182, 0.5022, 0.7474], ["O", 0.3733, 0.9619, 0.8058], ["Y", 0.5958, 0.4117, 0.8394], ["O", 0.979, 0.5566, 0.6433], ["O", 0.1718, 0.8678, 0.7201], ["O", 0.7004, 0.545, 0.9618], ["O", 0.5027, 0.3336, 0.7194], ["Sc", 0.0019, 0.443, 0.5378], ["N", 0.8756, 0.3651, 0.576], ["N", 0.6216, 0.1301, 0.9706], ["O", 0.9343, 0.0115, 0.88], ["O", 0.9497, 0.8518, 0.5407], ["O", 0.0203, 0.7711, 0.9577], ["O", 0.5073, 0.3493, 0.6199], ["O", 0.4414, 0.98, 0.4672], ["O", 0.323, 0.7368, 0.4751], ["O", 0.5004, 0.6667, 0.9512], ["O", 0.985, 0.3252, 0.7849], ["Sc", 0.7845, 0.0998, 0.6691], ["O", 0.7044, 0.7225, 0.8886], ["O", 0.9514, 0.8126, 0.646], ["O", 0.9039, 0.3014, 0.8752], ["O", 0.08, 0.2793, 0.5414], ["O", 0.48, 0.8435, 0.7084], ["O", 0.201, 0.863, 0.6338], ["O", 0.4766, 0.5522, 0.6794], ["O", 0.8855, 0.8626, 0.4518], ["Sc", 0.5464, 0.475, 0.9395], ["Y", 0.4536, 0.0464, 0.9308], ["Y", 0.6152, 0.6944, 0.7015], ["O", 0.4698, 0.3326, 0.9635], ["Y", 0.5219, 0.4013, 0.5546], ["Sc", 0.2262, 0.3385, 0.5141], ["Y", 0.3117, 0.7687, 0.6825], ["O", 0.94, 0.5098, 0.4795], ["N", 0.3512, 0.3737, 0.4568], ["Sc", 0.1006, 0.6723, 0.9117], ["Y", 0.7527, 0.9174, 0.8916], ["O", 0.6449, 0.0415, 0.7116], ["N", 0.4168, 0.5541, 0.5798], ["Y", 0.6286, 0.2052, 0.7456], ["Y", 0.9932, 0.8765, 0.8317], ["O", 0.788, 0.128, 0.7765], ["O", 0.5569, 0.2039, 0.536], ["O", 0.4151, 0.1171, 0.8736], ["N", 0.1558, 0.514, 0.9461], ["Y", 0.5724, 0.6918, 0.5906], ["N", 0.5278, 0.5271, 0.4921], ["Y", 0.3099, 0.5257, 0.8553], ["O", 0.2809, 0.1938, 0.7793], ["O", 0.6119, 0.9009, 0.786], ["Y", 0.8785, 0.147, 0.8359]]}, "definitions": "The barrier for holes is the channel's valence edge less the insulator's, and that for electrons is the insulator's conduction edge less the channel's. By our own rule, the glass's valence edge passes over one filled level for every 20 anions, which in oxides usually puts it 0.2 to 0.7 eV under the highest, and with nitrogen can put it further. Its conduction edge passes over up to as many empty levels that are spread over fewer than ten atoms.", "run_times": ["r²SCAN and HSE06 on the channel's crystal in our DFT code (8 atoms): 44 s on 16 vCPUs (Intel Xeon).", "melt, quench and vibrations of the glass with PET-MAD, 6 runs (104 atoms): 2,181 to 2,234 s each on 4 vCPUs (AMD EPYC).", "r²SCAN relaxation of the glass in our DFT code, 6 runs (104 atoms): 133 to 477 s each on 16 vCPUs (AMD EPYC, Intel Xeon).", "levels of the glass in our DFT code, once with HSE06 and twice with dielectric-dependent PBE0, 6 runs (104 atoms): 210 to 479 s each on 16 vCPUs (AMD EPYC, Intel Xeon).", "melt and quench of the insulator on the channel with PET-MAD, 10 runs (228 atoms): 838 to 1,680 s each on 16 vCPUs (AMD EPYC).", "r²SCAN relaxation of the stack in our DFT code, 10 runs (228 atoms): 310 to 1,048 s each on 16 vCPUs (AMD EPYC, Intel Xeon)."]}